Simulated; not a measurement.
{"formula": "K4HgBi2", "space_group": "R-3m", "property": "refractive index and optical absorption", "method": {"name": "r²SCAN+rVV10 by independent particles, moved to HSE06's gap, without excitons, local fields, phonons or spin–orbit coupling", "program": "dft", "known_error": "In our test on PbTe, whose gap spin–orbit coupling nearly closes, this method falsely made it a solar cell of 28% efficiency."}, "notes": ["If p, d or f levels of Hg and Bi form a band edge, spin–orbit coupling mixes them, which can brighten a weak or forbidden transition, though not one that parity forbids, and can shrink the spread between polarisations.", "The onsets share the error of HSE06's gap. In our tests on 56 compounds of Tl, Pb or Bi, HSE06 without spin–orbit coupling missed the measured gap by 0.5 eV on average, and was usually too wide.", "The remaining notes are on the crystal's structure and ground state.", "The ground state's two gaps alone don't show whether spin–orbit coupling has inverted the bands.", "Without spin–orbit coupling, the gap in r²SCAN+rVV10 of a compound of Pb, Bi or Po can be far wider than the real one, as it is in PbTe and Bi₂Te₃.", "With spin–orbit coupling a gap in r²SCAN+rVV10 is usually too narrow, unless the bands are inverted, so it needn't be nearer the real one than the gap without."], "caution": "Some of these results are doubtful; see the notes after them.", "values": {"refractive_index_at_long_wavelengths": 2.61, "electronic_permittivity": 6.83, "refractive_index_at_589_nm": 4.11, "refractive_index_at_589_nm_by_polarisation": {"across c": 2.55, "along c": 6.14}, "birefringence_at_long_wavelengths": 0.946, "birefringence_at_589_nm": 3.588, "abbe_number": null, "onset_of_direct_absorption_at_1_per_μm_eV": 1.49, "onset_above_band_gap_eV": 0.53, "onset_of_direct_absorption_at_10_per_μm_eV": 2.08, "direct_absorption_at_589_nm_per_μm": 12, "efficiency_of_an_ideal_solar_cell_0.5_μm_thick_by_direct_absorption_percent": 20.3}, "structure": {"cell": {"a": 6.038, "c": 30.16}, "sites": [["K", "6c", 0, 0, 0.2081], ["K", "6c", 0, 0, 0.3833], ["Hg", "3a", 0, 0, 0], ["Bi", "6c", 0, 0, 0.0907]], "relaxed_in": "r²SCAN+rVV10", "starting_structure": "a calculated one from the Open Quantum Materials Database"}, "ground_state": {"method": "r²SCAN+rVV10", "program": "dft", "energy_above_hull_meV_per_atom": 14, "magnetic_order": "none"}, "notes_on_the_results": {"notes": ["Spin–orbit coupling takes much of HSE06's gap, so this spectrum, which lacks it, may be far from the real one.", "Every transition is moved up by 0.22 eV, which makes the least direct gap 0.99 eV, as in HSE06. The band gap in HSE06 is 0.96 eV, and without phonons nothing is absorbed between the two.", "The transition across r²SCAN+rVV10's least direct gap, at Γ, is forbidden or nearly so: its Kane energy 2|p|²/m is under 0.01 eV. The first transition at that point whose mean Kane energy is 1 eV or more lies 0.50 eV higher.", "Direct absorption that is under 1 per μm, but can still matter in a thick piece, begins at the least direct gap of 0.99 eV.", "Some polarisation reaches 1 per μm at 1.47 eV, and at 1.63 eV all of them do, a spread of 0.16 eV. By axis, it is first reached at 1.47 eV across c and 1.63 eV along c.", "Up to 8 eV, the mean ε₂, smoothed by 0.1 eV, has peaks of 11 at 2.6 eV, 9.1 at 3.2 eV and 3.5 at 5.9 eV.", "Light of 589 nm lies above the direct gap, so the index there is the real part of a complex one, which we haven't tested and which can change fast with the wavelength. The mean index doesn't rise from 656 nm to 486, where it is 3.39 and 3.18, so it has no Abbe number.", "Sunlight (AM1.5G) offers 50.4 mA/cm² above the band gap of 0.96 eV, of which a film 500 nm thick on a mirror, with no reflection at its front, absorbs 33.3. With only the radiative loss of a perfect absorber with that gap, a film's efficiency would be 20.3%.", "Spin–orbit coupling, which is left out, narrows the least direct gap by 0.48 eV, and may move the onsets by as much. A solar cell's efficiency could be far from this one.", "Spin–orbit coupling may invert these bands, which would make this spectrum's edge false.", "The remaining notes are on the crystal's structure and ground state.", "The crystal lies 14 meV per atom above another structure of this formula, one built by analogy with a form of K₄ZnBi₂, in space group C222_1."]}, "run_times": {"this_property": ["HSE06 single point with band energies (7 atoms, 49 k-points, bands at 4 k-points): 31 s on 16 vCPUs (Intel Xeon).", "r²SCAN+rVV10 single point with independent-particle optics (7 atoms, 108 k-points, 96 bands, k·p interpolation between the k-points): 60 s on 4 vCPUs (Intel Xeon).", "r²SCAN+rVV10 single point with independent-particle optics (7 atoms, 108 k-points, 1 k-point for the optics, 14 empty bands): 36 s on 4 vCPUs (Intel Xeon).", "Together these used 15 vCPU-minutes."]}}